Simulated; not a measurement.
{"formula": "AgSn2Se4", "space_group": "I-4", "property": "Bader charges", "method": {"name": "r²SCAN+rVV10, with Bader's analysis of the density", "program": "our DFT code", "known_error": "In our tests on over 100 crystals, our DFT code's and VASP's mean charges of an element differed by 0.01 e in the median, and by about 0.3 e at most, in perchlorates, where our DFT code's match a calculation with all the electrons."}, "notes": ["Sites are numbered by element in the order of the structure's list, and are given only where an element's atoms differ by 0.05 e or more.", "A Bader charge is not an oxidation state: in a salt it's usually smaller, and in an alloy it also counts how the atoms share the space.", "Our own script averages the atoms' charges, and gives any maximum of the density on a bond between two like atoms of a non-metal or metalloid to those atoms.", "Electrons between the atoms, as in an electride, count as an atom's unless the density has a maximum there.", "The values leave out spin–orbit coupling."], "values": {"mean_charges_e": {"Ag": 0.29, "Sn": 1.1, "Se": -0.62}, "charges_of_unlike_sites_e": {"Sn1": 1.22, "Sn2": 0.98}, "mean_basin_volumes_Å3": {"Ag": 23.3, "Sn": 23.6, "Se": 31.3}}, "structure": {"cell": {"a": 5.789, "c": 11.69}, "sites": [["Ag", "2a", 0, 0, 0], ["Sn", "2b", 0, 0, 0.5], ["Sn", "2c", 0, 0.5, 0.25], ["Se", "8g", 0.2, 0.2845, 0.6347]], "relaxed_in": "r²SCAN+rVV10", "starting_structure": "a calculated one from the Alexandria database"}, "ground_state": {"method": "r²SCAN+rVV10", "program": "our DFT code", "energy_above_hull_meV_per_atom": 108, "magnetic_order": "none"}, "run_times": {"this_property": ["Our DFT code, r²SCAN+rVV10 single point with Bader charges (7 atoms, 432 k-points): 54 s on 4 vCPUs (Intel Xeon)."]}}